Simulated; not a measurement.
{"material": "amorphous Ge₂₁As₂₀S₅₉", "family": "selector and phase-change alloys", "design": {"base": "S", "second": "As", "second_percent": 20, "third": "Ge", "third_percent": 21, "fourth": null, "fourth_percent": 0}, "nominal_atomic_percent": {"As": 20.0, "Ge": 21.0, "S": 59.0}, "method": "One cell of this glass, which learned potentials quenched from the melt and DFT then relaxed. One cell's values scatter about the glass's. The melts were cooled under a load, which was chosen to bring six trial glasses near their measured densities. So fast a quench leaves more disorder than a real glass has, and the composition may really crystallise or unmix. VASP then calculated the cells in r²SCAN+rVV10 at one k-point, without spin. A cell counts as relaxed if no force is over 0.15 eV/Å. A learned potential proposes how the ions follow a strain or a field, and directions in which it slides are pinned. That can leave one cell's modulus a fifth too high. The moduli are Voigt's averages, an upper bound. Neighbours are counted within 0.4 Å of the sum of their covalent radii but not across four-membered rings, and their means are over the atoms. The mean bond length averages each kind of bond's median. The formation energy is from the elements' crystals and molecules, whose runs had their own cutoff and k-meshes, with no correction. The electrons' responses are plain r²SCAN's. The spectrum is of independent electrons on a finer mesh, with the empty bands raised by HSE06's shift. Tauc's line is fitted where α is 100,000 to 400,000 per cm. The index is at 1550 nm, from that spectrum alone. The index leaves out the defects' absorption, below the Tauc gap or under 0.25 eV in r²SCAN. A nearly gapless cell's index can be a fifth from the others'.", "check_against_measurements": {"summary": "Against measurements on chalcogenide films and glasses, this method's mean error, and its root-mean-square error in a change, were: density 3% low and 4% (32 cases, and 1 with no value); Young's modulus 14% low and 20% (32 cases); index 7% high and 11% (18 cases); dielectric constant κ 4% high and 24% (8 cases, and 2 with no value); Tauc gap 22% low and 29% (27 cases). Over amorphous materials of all sorts, they were 1% high and 2% for 50 bond lengths, and 1% high and 13% for 53 coordination numbers. Between like materials the Tauc gap did no better than predicting no change. There were too few cases to judge dielectric constant κ. No formation energy or thermal conductivity was compared.", "properties": {"density": {"bar": "met", "least_change_taken_as_resolved": "10%"}, "Young's modulus": {"bar": "missed, with an error in a change of 20%, against a bar of 13% and 44% for predicting no change", "least_change_taken_as_resolved": "22%"}, "refractive index": {"bar": "missed, with an error in a change of 11%, against a bar of 3.5% and 22% for predicting no change", "least_change_taken_as_resolved": "13%"}, "mean bond length": {"bar": "missed, with an error in a change of 2.7% among films, against a bar of 2% and 22% for predicting no change", "least_change_taken_as_resolved": "4%"}, "mean coordination number": {"bar": "missed, with an error in a change of 13% (15% among films), against a bar of 10% and 69% for predicting no change", "least_change_taken_as_resolved": "17%"}}, "failed": {"Tauc gap, between like materials": "an error in a change of 29%, against a bar of 9% and 24% for predicting no change"}}, "atoms_in_the_cell": {"As": 20, "Ge": 21, "S": 59}, "density_g_per_cm3": 2.997, "youngs_modulus_gpa": 19.531, "mean_coordination": 2.62, "mean_bond_length_angstrom": 2.274, "formation_energy_ev_per_atom": -0.209, "bulk_modulus_gpa": 14.093, "shear_modulus_gpa": 7.695, "failures": [], "structure_from_the_learned_potential": {"cubic_cell_side_angstrom": 13.892, "positions_angstrom": {"As": [[0.714, 11.135, 11.701], [9.928, 12.844, 7.326], [2.437, 6.278, 2.177], [7.418, 10.885, 8.638], [4.46, 4.001, 0.868], [11.2, 0.955, 6.459], [2.364, 1.655, 9.251], [11.13, 13.744, 2.082], [7.504, 11.657, 3.002], [2.902, 1.03, 5.732], [2.64, 2.205, 0.312], [4.923, 10.287, 8.404], [8.724, 0.679, 1.491], [4.932, 6.982, 0.02], [12.466, 11.459, 3.789], [0.149, 12.855, 7.064], [7.22, 8.084, 2.735], [0.215, 13.576, 11.589], [1.878, 4.016, 10.117], [5.448, 6.945, 4.12]], "Ge": [[7.66, 9.166, 5.729], [10.305, 12.064, 0.477], [9.918, 1.404, 9.676], [0.113, 3.655, 2.041], [11.753, 6.75, 13.277], [4.512, 13.351, 6.798], [0.527, 6.258, 7.731], [0.399, 9.552, 8.743], [6.248, 8.885, 11.099], [4.855, 5.833, 10.651], [13.235, 8.586, 5.72], [10.581, 4.16, 1.297], [7.428, 4.513, 2.748], [2.246, 12.778, 0.459], [3.932, 12.507, 3.518], [10.591, 4.002, 11.7], [7.49, 3.714, 10.135], [11.966, 11.508, 7.412], [5.442, 2.324, 7.683], [11.24, 9.511, 13.293], [0.9, 6.169, 4.116]], "S": [[8.287, 12.883, 0.015], [3.923, 11.577, 5.543], [13.776, 12.993, 4.808], [3.748, 2.999, 6.383], [4.192, 0.795, 3.855], [3.704, 4.579, 2.89], [10.47, 12.501, 3.831], [2.625, 11.14, 12.904], [6.823, 4.042, 8.021], [5.369, 11.412, 2.228], [7.596, 0.012, 3.317], [13.435, 4.387, 4.069], [12.092, 9.954, 9.013], [0.231, 4.224, 8.545], [1.58, 11.197, 9.609], [12.482, 5.147, 11.956], [7.439, 11.352, 5.268], [13.072, 0.858, 7.742], [11.328, 6.224, 1.512], [11.28, 11.531, 12.402], [9.356, 4.966, 10.12], [10.099, 7.894, 12.285], [12.268, 2.747, 0.976], [1.001, 5.258, 0.747], [6.287, 2.921, 1.62], [11.464, 2.047, 11.141], [2.294, 0.485, 11.202], [4.587, 1.66, 9.642], [0.276, 13.739, 13.84], [8.885, 8.043, 4.263], [1.01, 7.564, 9.499], [2.036, 6.309, 6.044], [10.044, 2.414, 7.69], [8.597, 9.131, 7.728], [2.009, 11.919, 2.505], [6.01, 4.254, 11.737], [5.663, 8.17, 5.944], [10.299, 9.994, 1.358], [13.65, 8.082, 3.641], [10.288, 13.128, 9.528], [6.679, 5.122, 4.727], [7.67, 6.316, 1.443], [9.222, 3.865, 13.457], [3.93, 0.373, 0.457], [13.194, 8.439, 13.491], [6.443, 7.11, 9.741], [7.875, 10.35, 10.763], [1.024, 9.718, 6.599], [12.436, 6.871, 6.876], [11.555, 10.132, 5.556], [9.456, 3.592, 3.141], [6.469, 0.619, 6.687], [3.541, 5.103, 9.005], [7.893, 1.587, 10.6], [3.542, 6.808, 12.186], [4.562, 12.484, 8.838], [1.572, 2.017, 2.306], [6.373, 8.584, 13.288], [4.346, 9.807, 10.514]]}}, "structure_relaxed_by_dft": {"cubic_cell_side_angstrom": 13.965, "positions_angstrom": {"As": [[0.71, 11.229, 11.783], [9.954, 12.844, 7.42], [2.667, 6.43, 2.019], [7.361, 10.897, 8.756], [4.567, 4.002, 0.943], [11.226, 0.882, 6.513], [2.304, 1.67, 9.258], [11.21, 13.846, 2.03], [7.584, 11.75, 3.088], [2.927, 1.007, 5.716], [2.692, 2.263, 0.398], [4.884, 10.296, 8.382], [8.797, 0.708, 1.536], [5.033, 6.718, 13.887], [12.523, 11.51, 3.784], [0.124, 12.872, 7.07], [7.369, 8.201, 2.644], [0.176, 13.668, 11.675], [1.885, 4.075, 10.082], [5.552, 7.082, 3.974]], "Ge": [[7.719, 9.263, 5.755], [10.359, 12.14, 0.459], [9.971, 1.348, 9.751], [0.21, 3.77, 2.11], [11.779, 6.762, 13.327], [4.524, 13.399, 6.808], [0.575, 6.346, 7.75], [0.363, 9.603, 8.786], [6.028, 8.947, 11.355], [4.817, 5.738, 10.831], [13.388, 8.63, 5.684], [10.712, 4.185, 1.334], [7.559, 4.605, 2.74], [2.285, 12.861, 0.422], [3.976, 12.591, 3.509], [10.601, 3.969, 11.79], [7.469, 3.612, 10.18], [12.002, 11.514, 7.404], [5.427, 2.32, 7.693], [11.262, 9.546, 13.354], [1.116, 6.254, 4.094]], "S": [[8.323, 12.971, 0.08], [3.947, 11.637, 5.526], [13.891, 12.99, 4.81], [3.717, 2.99, 6.391], [4.283, 0.796, 3.873], [3.722, 4.653, 2.917], [10.543, 12.605, 3.803], [2.674, 11.241, 12.904], [6.857, 4.002, 8.051], [5.471, 11.525, 2.262], [7.74, 0.031, 3.416], [13.594, 4.517, 4.117], [12.106, 9.937, 8.982], [0.266, 4.276, 8.476], [1.443, 11.345, 9.634], [12.481, 5.153, 11.984], [7.517, 11.475, 5.358], [13.138, 0.829, 7.732], [11.462, 6.257, 1.516], [11.285, 11.562, 12.44], [9.352, 4.861, 10.177], [10.063, 7.906, 12.429], [12.433, 2.807, 1.047], [1.098, 5.33, 0.744], [6.4, 2.944, 1.742], [11.486, 1.995, 11.264], [2.213, 0.589, 11.27], [4.528, 1.613, 9.627], [0.303, 13.844, 13.918], [8.988, 8.225, 4.26], [0.989, 7.631, 9.569], [2.128, 6.426, 6.131], [10.146, 2.382, 7.771], [8.571, 9.149, 7.802], [2.068, 11.984, 2.468], [5.977, 4.025, 11.766], [5.672, 8.319, 5.806], [10.403, 10.089, 1.385], [13.866, 8.188, 3.622], [10.386, 13.14, 9.614], [6.751, 5.269, 4.691], [7.855, 6.406, 1.415], [9.296, 3.861, 13.599], [3.957, 0.399, 0.456], [13.222, 8.463, 13.474], [6.495, 7.081, 10.202], [7.679, 10.415, 10.896], [1.042, 9.807, 6.655], [12.558, 6.946, 6.862], [11.66, 10.165, 5.5], [9.563, 3.624, 3.176], [6.49, 0.594, 6.747], [3.609, 5.093, 9.017], [7.915, 1.478, 10.609], [3.385, 6.472, 12.324], [4.487, 12.497, 8.847], [1.632, 2.08, 2.397], [5.647, 8.936, 13.525], [4.167, 9.708, 10.405]]}}, "run_times": ["melt and quench on a learned NEP in LAMMPS, and an anneal on PET-MAD-S 1.6, 6 runs (100 atoms): 1,213 to 1,430 s each on 4 vCPUs (AMD EPYC).", "r²SCAN+rVV10 relaxation in VASP, 6 runs (100 atoms): 318 to 749 s each on 16 vCPUs (AMD EPYC, Intel Xeon).", "r²SCAN response to a field in VASP, 4 runs (100 atoms): 1,762 to 3,090 s each on 16 vCPUs (AMD EPYC).", "r²SCAN+rVV10 force constants in VASP, 4 runs (100 atoms): 526 to 669 s each on 16 vCPUs (AMD EPYC).", "r²SCAN+rVV10 elastic constants in VASP, 6 runs (100 atoms): 755 to 1,237 s each on 16 vCPUs (AMD EPYC).", "HSE06 levels in VASP, 4 runs (100 atoms): 141 to 218 s each on 16 vCPUs (AMD EPYC, Intel Xeon).", "r²SCAN optical spectrum in VASP, 4 runs (100 atoms): 422 to 841 s each on 16 vCPUs (AMD EPYC, Intel Xeon)."]}